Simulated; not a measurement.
{"series": "Core levels after adsorption of Hhfac on TiN(111)", "what_changes": "how the surface is ended", "about": "These values are gathered from the members' own records, and the series may have further members that aren't given here. A pair of members is compared in the methods that have both. The methods disagree on it if two put it in opposite orders, each by more than any stated margin, and it's otherwise too close to tell if one is within that margin. Signs are counted likewise. A percentage is null where the mean size is within the margin. Agreement between methods doesn't show that they're right.", "quantities": [{"quantity": "O 1s binding energy from the Fermi level, in eV", "methods_and_checks": ["Plane-wave PAW DFT in VASP 6.6.1, as the difference of total energies with and without a core hole, corrected on a surface for the hole's periodic images. Each functional takes the same structure, which r²SCAN+rVV10 in our DFT code relaxed, mostly from a learned potential's proposal. Each element's binding energies are tied to one measured line, so the functionals' agreement on their size shows little, and it's their changes between members that test them. The runs have a frozen core, and on our test molecules r²SCAN's 2p shifts of Al, Si, P and S were on average 6 to 7% larger than all-electron PySCF's, by up to 0.6 eV, and some metals' were off by as large a share or more. A small shift whose initial- and final-state parts nearly cancel can be off by a larger one. A member with unlike atoms of an element gives the sort that its note names. Unless the quantity names an element, that atom can be of another element from one member to the next, as the one that binds comes first. Outside metals each face has its own zero, its vacuum level, so a change of binding energy between faces includes that of their potentials, and spectra wouldn't show it as it stands. Members can differ in their site and coverage, and their own records have the known errors."], "members": [{"member": "TiN(111), with a full layer of NH in the places of the next N", "note": "1s of O in Hhfac, bonded to C, and to Ti of the surface; its sort is unchecked against measurements", "r²SCAN": 531.62, "RPBE": 531.51, "PBEsol": 531.68}, {"member": "TiN(111), with a full layer of O in the places of the next N, and H on one O in three", "note": "1s of O in Hhfac, bonded to C, and to Ti of the surface; its sort is unchecked against measurements", "r²SCAN": 531.56, "RPBE": 531.45, "PBEsol": 531.6}], "agreement": {"margin": 0.1, "all methods": {"on_each_member's_sign": {"agree": 2, "disagree": 0}, "on_each_pair's_order": {"agree": 0, "disagree": 0, "too_close_to_tell": 1}}, "RPBE against r²SCAN": {"on_each_member's_sign": {"agree": 2, "disagree": 0}, "on_each_pair's_order": {"agree": 0, "disagree": 0, "too_close_to_tell": 1}, "mean_difference": -0.11, "mean_absolute_difference_as_percent_of_the_mean_size": 0.0, "mean_absolute_difference_in_changes_between_members_as_percent_of_their_mean_size": null}, "PBEsol against r²SCAN": {"on_each_member's_sign": {"agree": 2, "disagree": 0}, "on_each_pair's_order": {"agree": 0, "disagree": 0, "too_close_to_tell": 1}, "mean_difference": 0.05, "mean_absolute_difference_as_percent_of_the_mean_size": 0.0, "mean_absolute_difference_in_changes_between_members_as_percent_of_their_mean_size": null}}}, {"quantity": "shift from free Hhfac's O bonded to C, in eV", "methods_and_checks": ["Plane-wave PAW DFT in VASP 6.6.1, as the difference of total energies with and without a core hole, corrected on a surface for the hole's periodic images. Each functional takes the same structure, which r²SCAN+rVV10 in our DFT code relaxed, mostly from a learned potential's proposal. Each element's binding energies are tied to one measured line, so the functionals' agreement on their size shows little, and it's their changes between members that test them. The runs have a frozen core, and on our test molecules r²SCAN's 2p shifts of Al, Si, P and S were on average 6 to 7% larger than all-electron PySCF's, by up to 0.6 eV, and some metals' were off by as large a share or more. A small shift whose initial- and final-state parts nearly cancel can be off by a larger one. A member with unlike atoms of an element gives the sort that its note names. Unless the quantity names an element, that atom can be of another element from one member to the next, as the one that binds comes first. Outside metals each face has its own zero, its vacuum level, so a change of binding energy between faces includes that of their potentials, and spectra wouldn't show it as it stands. Members can differ in their site and coverage, and their own records have the known errors."], "members": [{"member": "TiN(111), with a full layer of NH in the places of the next N", "note": "1s of O in Hhfac, bonded to C, and to Ti of the surface; counted from free Hhfac's O bonded to C; its sort is unchecked against measurements", "RPBE": -4.8, "PBEsol": -4.73}, {"member": "TiN(111), with a full layer of O in the places of the next N, and H on one O in three", "note": "1s of O in Hhfac, bonded to C, and to Ti of the surface; counted from free Hhfac's O bonded to C; its sort is unchecked against measurements", "RPBE": -3.89, "PBEsol": -3.79}]}, {"quantity": "C 1s binding energy from the Fermi level, in eV", "methods_and_checks": ["Plane-wave PAW DFT in VASP 6.6.1, as the difference of total energies with and without a core hole, corrected on a surface for the hole's periodic images. Each functional takes the same structure, which r²SCAN+rVV10 in our DFT code relaxed, mostly from a learned potential's proposal. Each element's binding energies are tied to one measured line, so the functionals' agreement on their size shows little, and it's their changes between members that test them. The runs have a frozen core, and on our test molecules r²SCAN's 2p shifts of Al, Si, P and S were on average 6 to 7% larger than all-electron PySCF's, by up to 0.6 eV, and some metals' were off by as large a share or more. A small shift whose initial- and final-state parts nearly cancel can be off by a larger one. A member with unlike atoms of an element gives the sort that its note names. Unless the quantity names an element, that atom can be of another element from one member to the next, as the one that binds comes first. Outside metals each face has its own zero, its vacuum level, so a change of binding energy between faces includes that of their potentials, and spectra wouldn't show it as it stands. Members can differ in their site and coverage, and their own records have the known errors."], "members": [{"member": "TiN(111), with a full layer of NH in the places of the next N", "note": "1s of C in Hhfac, bonded to O and 2 C, and to Ti of the surface; its sort is unchecked against measurements", "r²SCAN": 285.67, "RPBE": 285.54, "PBEsol": 285.69}, {"member": "TiN(111), with a full layer of O in the places of the next N, and H on one O in three", "note": "1s of C in Hhfac, bonded to O and 2 C, and to Ti of the surface; its sort is unchecked against measurements", "r²SCAN": 285.67, "RPBE": 285.54, "PBEsol": 285.67}], "agreement": {"margin": 0.1, "all methods": {"on_each_member's_sign": {"agree": 2, "disagree": 0}, "on_each_pair's_order": {"agree": 0, "disagree": 0, "too_close_to_tell": 1}}, "RPBE against r²SCAN": {"on_each_member's_sign": {"agree": 2, "disagree": 0}, "on_each_pair's_order": {"agree": 0, "disagree": 0, "too_close_to_tell": 1}, "mean_difference": -0.13, "mean_absolute_difference_as_percent_of_the_mean_size": 0.0, "mean_absolute_difference_in_changes_between_members_as_percent_of_their_mean_size": null}, "PBEsol against r²SCAN": {"on_each_member's_sign": {"agree": 2, "disagree": 0}, "on_each_pair's_order": {"agree": 0, "disagree": 0, "too_close_to_tell": 1}, "mean_difference": 0.01, "mean_absolute_difference_as_percent_of_the_mean_size": 0.0, "mean_absolute_difference_in_changes_between_members_as_percent_of_their_mean_size": null}}}, {"quantity": "shift from free Hhfac's C bonded to O and 2 C, in eV", "methods_and_checks": ["Plane-wave PAW DFT in VASP 6.6.1, as the difference of total energies with and without a core hole, corrected on a surface for the hole's periodic images. Each functional takes the same structure, which r²SCAN+rVV10 in our DFT code relaxed, mostly from a learned potential's proposal. Each element's binding energies are tied to one measured line, so the functionals' agreement on their size shows little, and it's their changes between members that test them. The runs have a frozen core, and on our test molecules r²SCAN's 2p shifts of Al, Si, P and S were on average 6 to 7% larger than all-electron PySCF's, by up to 0.6 eV, and some metals' were off by as large a share or more. A small shift whose initial- and final-state parts nearly cancel can be off by a larger one. A member with unlike atoms of an element gives the sort that its note names. Unless the quantity names an element, that atom can be of another element from one member to the next, as the one that binds comes first. Outside metals each face has its own zero, its vacuum level, so a change of binding energy between faces includes that of their potentials, and spectra wouldn't show it as it stands. Members can differ in their site and coverage, and their own records have the known errors."], "members": [{"member": "TiN(111), with a full layer of NH in the places of the next N", "note": "1s of C in Hhfac, bonded to O and 2 C, and to Ti of the surface; counted from free Hhfac's C bonded to O and 2 C (the one at 294.47 eV in r²SCAN, 1.23, 1.43 and 1.54 Å from its heavy neighbours); its sort is unchecked against measurements", "r²SCAN": -6.37, "RPBE": -6.18, "PBEsol": -6.13}, {"member": "TiN(111), with a full layer of O in the places of the next N, and H on one O in three", "note": "1s of C in Hhfac, bonded to O and 2 C, and to Ti of the surface; counted from free Hhfac's C bonded to O and 2 C (the one at 294.47 eV in r²SCAN, 1.23, 1.43 and 1.54 Å from its heavy neighbours); its sort is unchecked against measurements", "r²SCAN": -5.32, "RPBE": -5.21, "PBEsol": -5.13}], "agreement": {"margin": 0.1, "all methods": {"on_each_member's_sign": {"agree": 2, "disagree": 0}, "on_each_pair's_order": {"agree": 1, "disagree": 0}}, "RPBE against r²SCAN": {"on_each_member's_sign": {"agree": 2, "disagree": 0}, "on_each_pair's_order": {"agree": 1, "disagree": 0}, "mean_difference": 0.15, "mean_absolute_difference_as_percent_of_the_mean_size": 2.6, "mean_absolute_difference_in_changes_between_members_as_percent_of_their_mean_size": 7.6}, "PBEsol against r²SCAN": {"on_each_member's_sign": {"agree": 2, "disagree": 0}, "on_each_pair's_order": {"agree": 1, "disagree": 0}, "mean_difference": 0.215, "mean_absolute_difference_as_percent_of_the_mean_size": 3.7, "mean_absolute_difference_in_changes_between_members_as_percent_of_their_mean_size": 4.8}}}, {"quantity": "F 1s binding energy from the Fermi level, in eV", "methods_and_checks": ["Plane-wave PAW DFT in VASP 6.6.1, as the difference of total energies with and without a core hole, corrected on a surface for the hole's periodic images. Each functional takes the same structure, which r²SCAN+rVV10 in our DFT code relaxed, mostly from a learned potential's proposal. Each element's binding energies are tied to one measured line, so the functionals' agreement on their size shows little, and it's their changes between members that test them. The runs have a frozen core, and on our test molecules r²SCAN's 2p shifts of Al, Si, P and S were on average 6 to 7% larger than all-electron PySCF's, by up to 0.6 eV, and some metals' were off by as large a share or more. A small shift whose initial- and final-state parts nearly cancel can be off by a larger one. A member with unlike atoms of an element gives the sort that its note names. Unless the quantity names an element, that atom can be of another element from one member to the next, as the one that binds comes first. Outside metals each face has its own zero, its vacuum level, so a change of binding energy between faces includes that of their potentials, and spectra wouldn't show it as it stands. Members can differ in their site and coverage, and their own records have the known errors."], "members": [{"member": "TiN(111), with a full layer of NH in the places of the next N", "note": "1s of F in Hhfac, bonded to C; its sort is unchecked against measurements", "r²SCAN": 688.21, "RPBE": 688.01, "PBEsol": 688.06}, {"member": "TiN(111), with a full layer of O in the places of the next N, and H on one O in three", "note": "1s of F in Hhfac, bonded to C; its sort is unchecked against measurements", "r²SCAN": 687.97, "RPBE": 687.85, "PBEsol": 687.84}], "agreement": {"margin": 0.1, "all methods": {"on_each_member's_sign": {"agree": 2, "disagree": 0}, "on_each_pair's_order": {"agree": 1, "disagree": 0}}, "RPBE against r²SCAN": {"on_each_member's_sign": {"agree": 2, "disagree": 0}, "on_each_pair's_order": {"agree": 1, "disagree": 0}, "mean_difference": -0.16, "mean_absolute_difference_as_percent_of_the_mean_size": 0.0, "mean_absolute_difference_in_changes_between_members_as_percent_of_their_mean_size": 33.3}, "PBEsol against r²SCAN": {"on_each_member's_sign": {"agree": 2, "disagree": 0}, "on_each_pair's_order": {"agree": 1, "disagree": 0}, "mean_difference": -0.14, "mean_absolute_difference_as_percent_of_the_mean_size": 0.0, "mean_absolute_difference_in_changes_between_members_as_percent_of_their_mean_size": 8.3}}}, {"quantity": "shift from free Hhfac's F bonded to C, in eV", "methods_and_checks": ["Plane-wave PAW DFT in VASP 6.6.1, as the difference of total energies with and without a core hole, corrected on a surface for the hole's periodic images. Each functional takes the same structure, which r²SCAN+rVV10 in our DFT code relaxed, mostly from a learned potential's proposal. Each element's binding energies are tied to one measured line, so the functionals' agreement on their size shows little, and it's their changes between members that test them. The runs have a frozen core, and on our test molecules r²SCAN's 2p shifts of Al, Si, P and S were on average 6 to 7% larger than all-electron PySCF's, by up to 0.6 eV, and some metals' were off by as large a share or more. A small shift whose initial- and final-state parts nearly cancel can be off by a larger one. A member with unlike atoms of an element gives the sort that its note names. Unless the quantity names an element, that atom can be of another element from one member to the next, as the one that binds comes first. Outside metals each face has its own zero, its vacuum level, so a change of binding energy between faces includes that of their potentials, and spectra wouldn't show it as it stands. Members can differ in their site and coverage, and their own records have the known errors."], "members": [{"member": "TiN(111), with a full layer of NH in the places of the next N", "note": "1s of F in Hhfac, bonded to C; counted from free Hhfac's F bonded to C (the mean of 6 such atoms, at 694.49 eV in r²SCAN, which lie from 694.41 to 694.63); its sort is unchecked against measurements", "r²SCAN": -3.84, "PBEsol": -3.85}, {"member": "TiN(111), with a full layer of O in the places of the next N, and H on one O in three", "note": "1s of F in Hhfac, bonded to C; counted from free Hhfac's F bonded to C (the mean of 6 such atoms, at 694.49 eV in r²SCAN, which lie from 694.41 to 694.63); its sort is unchecked against measurements", "r²SCAN": -3.03, "RPBE": -3.06, "PBEsol": -3.05}]}, {"quantity": "shift from free Hhfac's O bonded to H and C, in eV", "methods_and_checks": ["Plane-wave PAW DFT in VASP 6.6.1, as the difference of total energies with and without a core hole, corrected on a surface for the hole's periodic images. Each functional takes the same structure, which r²SCAN+rVV10 in our DFT code relaxed, mostly from a learned potential's proposal. Each element's binding energies are tied to one measured line, so the functionals' agreement on their size shows little, and it's their changes between members that test them. The runs have a frozen core, and on our test molecules r²SCAN's 2p shifts of Al, Si, P and S were on average 6 to 7% larger than all-electron PySCF's, by up to 0.6 eV, and some metals' were off by as large a share or more. A small shift whose initial- and final-state parts nearly cancel can be off by a larger one. A member with unlike atoms of an element gives the sort that its note names. Unless the quantity names an element, that atom can be of another element from one member to the next, as the one that binds comes first. Outside metals each face has its own zero, its vacuum level, so a change of binding energy between faces includes that of their potentials, and spectra wouldn't show it as it stands. Members can differ in their site and coverage, and their own records have the known errors."], "members": [{"member": "TiN(111), with a full layer of NH in the places of the next N", "note": "1s of O in Hhfac, bonded to H and C; counted from free Hhfac's O bonded to H and C; its sort is unchecked against measurements", "r²SCAN": -4.43, "RPBE": -4.39, "PBEsol": -4.38}, {"member": "TiN(111), with a full layer of O in the places of the next N, and H on one O in three", "note": "1s of O in Hhfac, bonded to H and C; counted from free Hhfac's O bonded to H and C; its sort is unchecked against measurements", "r²SCAN": -3.35, "RPBE": -3.38, "PBEsol": -3.34}], "agreement": {"margin": 0.1, "all methods": {"on_each_member's_sign": {"agree": 2, "disagree": 0}, "on_each_pair's_order": {"agree": 1, "disagree": 0}}, "RPBE against r²SCAN": {"on_each_member's_sign": {"agree": 2, "disagree": 0}, "on_each_pair's_order": {"agree": 1, "disagree": 0}, "mean_difference": 0.005, "mean_absolute_difference_as_percent_of_the_mean_size": 0.9, "mean_absolute_difference_in_changes_between_members_as_percent_of_their_mean_size": 6.5}, "PBEsol against r²SCAN": {"on_each_member's_sign": {"agree": 2, "disagree": 0}, "on_each_pair's_order": {"agree": 1, "disagree": 0}, "mean_difference": 0.03, "mean_absolute_difference_as_percent_of_the_mean_size": 0.8, "mean_absolute_difference_in_changes_between_members_as_percent_of_their_mean_size": 3.7}}}, {"quantity": "shift from free Hhfac's C bonded to 3 F and C, in eV", "methods_and_checks": ["Plane-wave PAW DFT in VASP 6.6.1, as the difference of total energies with and without a core hole, corrected on a surface for the hole's periodic images. Each functional takes the same structure, which r²SCAN+rVV10 in our DFT code relaxed, mostly from a learned potential's proposal. Each element's binding energies are tied to one measured line, so the functionals' agreement on their size shows little, and it's their changes between members that test them. The runs have a frozen core, and on our test molecules r²SCAN's 2p shifts of Al, Si, P and S were on average 6 to 7% larger than all-electron PySCF's, by up to 0.6 eV, and some metals' were off by as large a share or more. A small shift whose initial- and final-state parts nearly cancel can be off by a larger one. A member with unlike atoms of an element gives the sort that its note names. Unless the quantity names an element, that atom can be of another element from one member to the next, as the one that binds comes first. Outside metals each face has its own zero, its vacuum level, so a change of binding energy between faces includes that of their potentials, and spectra wouldn't show it as it stands. Members can differ in their site and coverage, and their own records have the known errors."], "members": [{"member": "TiN(111), with a full layer of NH in the places of the next N", "note": "1s of C in Hhfac, bonded to 3 F and C; the mean of 1 at -4.21 and 1 at -4.18 in r²SCAN; counted from free Hhfac's C bonded to 3 F and C (the one at 298.76 eV in r²SCAN, 1.32, 1.34, 1.35 and 1.54 Å from its heavy neighbours) and free Hhfac's C bonded to 3 F and C (the one at 299.11 eV in r²SCAN, 1.34, 1.34, 1.34 and 1.52 Å from its heavy neighbours); its sort is unchecked against measurements", "r²SCAN": -4.2, "RPBE": -4.22, "PBEsol": -4.23}, {"member": "TiN(111), with a full layer of O in the places of the next N, and H on one O in three", "note": "1s of C in Hhfac, bonded to 3 F and C; counted from free Hhfac's C bonded to 3 F and C (the one at 298.76 eV in r²SCAN, 1.32, 1.34, 1.35 and 1.54 Å from its heavy neighbours); its sort is unchecked against measurements. Of its like atoms that share a line, only the one with the hole gives the shift. They differ in the gas, so a step to another member can include a change of atom.", "r²SCAN": -3.33, "RPBE": -3.38, "PBEsol": -3.37}], "agreement": {"margin": 0.1, "all methods": {"on_each_member's_sign": {"agree": 2, "disagree": 0}, "on_each_pair's_order": {"agree": 1, "disagree": 0}}, "RPBE against r²SCAN": {"on_each_member's_sign": {"agree": 2, "disagree": 0}, "on_each_pair's_order": {"agree": 1, "disagree": 0}, "mean_difference": -0.035, "mean_absolute_difference_as_percent_of_the_mean_size": 0.9, "mean_absolute_difference_in_changes_between_members_as_percent_of_their_mean_size": 3.4}, "PBEsol against r²SCAN": {"on_each_member's_sign": {"agree": 2, "disagree": 0}, "on_each_pair's_order": {"agree": 1, "disagree": 0}, "mean_difference": -0.035, "mean_absolute_difference_as_percent_of_the_mean_size": 0.9, "mean_absolute_difference_in_changes_between_members_as_percent_of_their_mean_size": 1.1}}}, {"quantity": "shift from free Hhfac's C bonded to H and 2 C, in eV", "methods_and_checks": ["Plane-wave PAW DFT in VASP 6.6.1, as the difference of total energies with and without a core hole, corrected on a surface for the hole's periodic images. Each functional takes the same structure, which r²SCAN+rVV10 in our DFT code relaxed, mostly from a learned potential's proposal. Each element's binding energies are tied to one measured line, so the functionals' agreement on their size shows little, and it's their changes between members that test them. The runs have a frozen core, and on our test molecules r²SCAN's 2p shifts of Al, Si, P and S were on average 6 to 7% larger than all-electron PySCF's, by up to 0.6 eV, and some metals' were off by as large a share or more. A small shift whose initial- and final-state parts nearly cancel can be off by a larger one. A member with unlike atoms of an element gives the sort that its note names. Unless the quantity names an element, that atom can be of another element from one member to the next, as the one that binds comes first. Outside metals each face has its own zero, its vacuum level, so a change of binding energy between faces includes that of their potentials, and spectra wouldn't show it as it stands. Members can differ in their site and coverage, and their own records have the known errors."], "members": [{"member": "TiN(111), with a full layer of NH in the places of the next N", "note": "1s of C in Hhfac, bonded to H and 2 C; counted from free Hhfac's C bonded to H and 2 C; its sort is unchecked against measurements", "r²SCAN": -4.36, "RPBE": -4.36, "PBEsol": -4.33}, {"member": "TiN(111), with a full layer of O in the places of the next N, and H on one O in three", "note": "1s of C in Hhfac, bonded to H and 2 C; counted from free Hhfac's C bonded to H and 2 C; its sort is unchecked against measurements", "r²SCAN": -3.49, "RPBE": -3.55, "PBEsol": -3.49}], "agreement": {"margin": 0.1, "all methods": {"on_each_member's_sign": {"agree": 2, "disagree": 0}, "on_each_pair's_order": {"agree": 1, "disagree": 0}}, "RPBE against r²SCAN": {"on_each_member's_sign": {"agree": 2, "disagree": 0}, "on_each_pair's_order": {"agree": 1, "disagree": 0}, "mean_difference": -0.03, "mean_absolute_difference_as_percent_of_the_mean_size": 0.8, "mean_absolute_difference_in_changes_between_members_as_percent_of_their_mean_size": 6.9}, "PBEsol against r²SCAN": {"on_each_member's_sign": {"agree": 2, "disagree": 0}, "on_each_pair's_order": {"agree": 1, "disagree": 0}, "mean_difference": 0.015, "mean_absolute_difference_as_percent_of_the_mean_size": 0.4, "mean_absolute_difference_in_changes_between_members_as_percent_of_their_mean_size": 3.4}}}, {"quantity": "shift from the substrate's own line, of a surface atom that the species has changed, in eV", "methods_and_checks": ["Plane-wave PAW DFT in VASP 6.6.1, as the difference of total energies with and without a core hole, corrected on a surface for the hole's periodic images. Each functional takes the same structure, which r²SCAN+rVV10 in our DFT code relaxed, mostly from a learned potential's proposal. Each element's binding energies are tied to one measured line, so the functionals' agreement on their size shows little, and it's their changes between members that test them. The runs have a frozen core, and on our test molecules r²SCAN's 2p shifts of Al, Si, P and S were on average 6 to 7% larger than all-electron PySCF's, by up to 0.6 eV, and some metals' were off by as large a share or more. A small shift whose initial- and final-state parts nearly cancel can be off by a larger one. A member with unlike atoms of an element gives the sort that its note names. Unless the quantity names an element, that atom can be of another element from one member to the next, as the one that binds comes first. Outside metals each face has its own zero, its vacuum level, so a change of binding energy between faces includes that of their potentials, and spectra wouldn't show it as it stands. Members can differ in their site and coverage, and their own records have the known errors."], "members": [{"member": "TiN(111), with a full layer of NH in the places of the next N", "note": "2p3/2 of surface Ti bonded to 3 N, and to O and C of the species; its sort is unchecked against measurements", "r²SCAN": 0.65, "RPBE": 0.48, "PBEsol": 0.42}, {"member": "TiN(111), with a full layer of O in the places of the next N, and H on one O in three", "note": "2p3/2 of surface Ti bonded to 3 O, and to O and C of the species; its sort is unchecked against measurements", "r²SCAN": 0.82, "RPBE": 0.7, "PBEsol": 0.66}], "agreement": {"margin": 0.1, "all methods": {"on_each_member's_sign": {"agree": 2, "disagree": 0}, "on_each_pair's_order": {"agree": 1, "disagree": 0}}, "RPBE against r²SCAN": {"on_each_member's_sign": {"agree": 2, "disagree": 0}, "on_each_pair's_order": {"agree": 1, "disagree": 0}, "mean_difference": -0.145, "mean_absolute_difference_as_percent_of_the_mean_size": 19.7, "mean_absolute_difference_in_changes_between_members_as_percent_of_their_mean_size": 29.4}, "PBEsol against r²SCAN": {"on_each_member's_sign": {"agree": 2, "disagree": 0}, "on_each_pair's_order": {"agree": 1, "disagree": 0}, "mean_difference": -0.195, "mean_absolute_difference_as_percent_of_the_mean_size": 26.5, "mean_absolute_difference_in_changes_between_members_as_percent_of_their_mean_size": 41.2}}}]}